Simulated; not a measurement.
{"formula": "NiFe(PO4)2", "space_group": "R3", "property": "band gap", "method": {"name": "HSE06, without phonons or spin–orbit coupling", "program": "dft", "known_error": "In our tests on 44 magnetic insulators of 3d metals, HSE06 missed the measured gap, mostly an edge of absorption, by 0.7 eV on average, and was usually too wide."}, "notes": ["Whether the gap is direct is judged in the zone of the magnetic cell, which is twice as large as the crystal's primitive cell and folds its bands.", "The remaining notes are on the crystal's structure and ground state.", "r²SCAN+U can choose the wrong magnetic order, or give one to a crystal that really has none."], "values": {"band_gap_eV": 1.64, "gap_type": "indirect, but nearly direct", "least_direct_gap_eV": 1.66, "sizes_of_the_largest_moments_within_atomic_spheres_μB": {"Fe": 4.14, "Ni": 1.8, "O": 0.41}}, "structure": {"cell": {"a": 8.494, "c": 20.217}, "sites": [["Ni", "3a", 0, 0, 0], ["Ni", "3a", 0, 0, 0.2208], ["Ni", "3a", 0, 0, 0.5041], ["Fe", "3a", 0, 0, 0.3619], ["Fe", "3a", 0, 0, 0.7177], ["Fe", "3a", 0, 0, 0.8629], ["P", "9b", 0.0046, 0.7021, 0.1085], ["P", "9b", 0.0395, 0.3661, 0.2792], ["O", "9b", 0.0078, 0.2026, 0.6746], ["O", "9b", 0.0197, 0.8369, 0.4316], ["O", "9b", 0.0339, 0.8418, 0.7934], ["O", "9b", 0.0582, 0.8431, 0.1647], ["O", "9b", 0.1385, 0.6753, 0.7149], ["O", "9b", 0.1682, 0.4847, 0.9584], ["O", "9b", 0.1732, 0.4684, 0.5941], ["O", "9b", 0.1769, 0.444, 0.2221]], "relaxed_in": "r²SCAN+U (U = 2.4 eV on Ni and 2.5 eV on Fe)", "starting_structure": "a calculated one from the Alexandria database"}, "ground_state": {"method": "r²SCAN+U", "program": "dft", "energy_above_hull_meV_per_atom": 119, "band_gap_eV": 0.78, "magnetic_order": "antiferromagnetic"}, "run_times": {"this_property": ["HSE06 single point with band energies (72 atoms, 4 k-points, bands at 4 k-points, spin-polarised): 4.3 min on 32 vCPUs (Intel Xeon)."]}}